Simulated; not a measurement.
{"formula": "Cs2TlHCl6", "space_group": "I4mm", "property": "refractive index and optical absorption", "method": {"name": "r²SCAN+rVV10 by independent particles, moved to HSE06's gap, without excitons, local fields, phonons or spin–orbit coupling", "program": "dft", "known_error": "In our tests on 54 crystals with direct gaps over 1.2 eV, it missed the refractive index measured below the gap by 3% on average, while Abbe numbers were about a quarter too high, and absorption near the edge was often only half the measured."}, "notes": ["If p, d or f levels of Tl form a band edge, spin–orbit coupling mixes them, which can brighten a weak or forbidden transition, though not one that parity forbids, and can shrink the spread between polarisations.", "The onsets share the error of HSE06's gap. In our tests on 150 semiconductors to which it gave 1 to 4 eV, HSE06 missed the measured gap by 0.3 eV on average, and was up to about 1 eV too narrow in ionic ones.", "Coordinates of k are in the reciprocal axes of the conventional cell.", "The remaining notes are on the crystal's structure and ground state.", "The gap of a halide in r²SCAN+rVV10 is typically 25 to 35% too narrow, by our tests."], "structure": {"cell": {"a": 7.666, "c": 9.827}, "sites": [["Cs", "4b", 0, 0.5, 0], ["Tl", "2a", 0, 0, 0.2077], ["H", "2a", 0, 0, 0.6854], ["Cl", "2a", 0, 0, 0.5536], ["Cl", "2a", 0, 0, 0.9533], ["Cl", "8c", 0.2301, 0.2301, 0.2566]], "relaxed_in": "r²SCAN+rVV10", "starting_structure": "a calculated one from the Alexandria database"}, "values": {"refractive_index_at_long_wavelengths": 1.79, "electronic_permittivity": 3.2, "refractive_index_at_589_nm": 1.84, "refractive_index_at_589_nm_by_polarisation": {"across c": 1.86, "along c": 1.8}, "birefringence_at_long_wavelengths": 0.042, "birefringence_at_589_nm": 0.055, "abbe_number": 19, "onset_of_direct_absorption_at_1_per_μm_eV": 3.43, "onset_above_band_gap_eV": 0.21, "onset_of_direct_absorption_at_10_per_μm_eV": 3.88, "direct_absorption_at_589_nm_per_μm": 0, "efficiency_of_an_ideal_solar_cell_0.5_μm_thick_by_direct_absorption_percent": 1.5}, "ground_state": {"method": "r²SCAN+rVV10", "program": "dft", "energy_above_hull_meV_per_atom": 18, "magnetic_order": "none"}, "notes_on_the_results": {"notes": ["Every transition is moved up by 0.75 eV, which makes the least direct gap 3.37 eV, as in HSE06. The band gap in HSE06 is 3.22 eV, and without phonons nothing is absorbed between the two.", "The transition across r²SCAN+rVV10's least direct gap, at a point near k = (0.08, 0, 0), is weak: its Kane energy 2|p|²/m is 0.23 eV, as a mean over polarisations (0.34 across c and 0.00 along c). The first transition at that point whose mean Kane energy is 1 eV or more lies 0.29 eV higher.", "Some polarisation reaches 1 per μm at 3.39 eV, and at 3.60 eV all of them do, a spread of 0.20 eV. By axis, it is first reached at 3.39 eV across c and 3.60 eV along c.", "Up to 10 eV, the mean ε₂, smoothed by 0.1 eV, has peaks of 1.9 at 4.4 eV, 2.5 at 6.0 eV and 3.9 at 9.0 eV."]}, "run_times": {"this_property": ["HSE06 single point with band energies (10 atoms, 45 k-points, bands at 5 k-points): 27 s on 16 vCPUs (Intel Xeon).", "r²SCAN+rVV10 single point with independent-particle optics (10 atoms, 75 k-points, 89 bands, k·p interpolation between the k-points): 31 s on 4 vCPUs (Intel Xeon).", "r²SCAN+rVV10 single point with independent-particle optics (10 atoms, 75 k-points, 1 k-point for the optics, 22 empty bands): 24 s on 4 vCPUs (Intel Xeon).", "Together these used 11 vCPU-minutes."]}}